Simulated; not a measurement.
{"molecule": "V(NH2)4", "what": "The cross section and rate for the ionisation of tetraamidovanadium by electrons, with its polarisability, in the gas", "formula": "H8N4V", "ligands": {"NH2": "amido"}, "about": "Each species is calculated as one molecule in vacuum, in its lowest form found. Molecules are chosen to fill series, and some have never been made.", "series": ["The ions of M(NH2)4, in the gas", "The ions of VX4, in the gas", "The ions of V(NH2)ₙ, in the gas"], "method": {"structure": "The lowest form found of the neutral, a doublet, from starts that the learned potential OrbMol-v2 proposed. It was relaxed in ωB97X-D3(BJ), in PySCF.", "cross_section": "The binary-encounter-Bethe (BEB) model of Kim and Rudd (Phys. Rev. A 50, 3954), a formula with no fitted constant, on the binding and kinetic energies of Hartree–Fock orbitals from PySCF 2.15.1. Those are in def2-TZVP. The level with the largest share (87%) of the orbital that ωB97X-D3(BJ)'s ion lacks is moved to ωB97M-V's vertical ionisation energy, as is any that lies above that, and the others keep Hartree–Fock's energies, which are often too deep. The rates depend strongly on those levels, so they're rougher than the peak. It's the total over all the ions that a collision gives, but leaves out excitation followed by autoionisation. Orbitals of like energies are listed together. Atoms beyond Ne have that basis uncontracted, and SBKJC core potentials, after Huo and Kim (Chem. Phys. Lett. 319, 576). Ionisation from those cores is left out.", "on_G₀W₀'s_levels": "The same sum, on ωB97X-D3(BJ)'s orbitals in that basis, with their binding energies from PySCF's G₀W₀ (density-fitted, by analytic continuation), and with no level moved. Each estimates a band of the photoelectron spectrum, without spin–orbit coupling, though beyond about 20 eV a real band often breaks up into satellites. Levels that DFT puts deeper than 40 eV only keep DFT's energies, and are marked so. A level's make-up is Löwdin's, in the free atoms' orbitals. Each spin has levels of its own, which only roughly stand for the ion's multiplets.", "dipole_and_polarisability": "ωB97M-V without its VV10 term, in PySCF, with all electrons in x2c-TZVPPall and diffuse functions. The polarisability is the electronic part alone, from the dipole in small static fields."}, "checks_against_measurements": ["On 1 measured peak cross section of a transition metal's compound, BEB on Hartree–Fock's levels is off by 0.30 Å² (2.0%), but that is too few to judge. BEB on G₀W₀'s levels is off by 9.7%.", "The rates, and the cross sections away from the peak, aren't checked.", "On 23 measured first photoelectron bands of transition metals' compounds (mostly closed shells), G₀W₀ is off by a mean of 0.25 eV (2.6%) and at most 0.7 eV, which passes the limit of 5% that was set beforehand. Their deeper levels aren't checked.", "On 16 measured polarisabilities (of hydrides, halides, three metallocenes and OsO4), ωB97M-V is off by a mean of 0.31 Å³ (3.6%), which passes the limit of 6% that was set beforehand, as do its trends. It had no case like this one, so this counts as unchecked."], "doubts": ["Some of these results are doubtful; see the notes after them."], "vertical_ionisation_energy_eV": {"ωB97M-V": 7.75, "PBE0-D3(BJ)": 7.6, "r²SCAN-D4": 7.17, "B2GP-PLYP-D3(BJ)": 6.98, "CCSD(T)": 7.31}, "Hartree–Fock_orbitals_[binding_eV,kinetic_eV,electrons]": [[9.9, 43.0, 2], [10.3, 42.8, 2], [10.7, 36.6, 1], [11.1, 37.9, 1], [11.4, 42.2, 2], [14.0, 119.4, 1, "moved to the ionisation energy"], [14.3, 52.6, 4], [14.6, 52.1, 2], [15.0, 39.3, 2], [16.7, 36.3, 2], [17.2, 34.8, 5], [18.3, 57.1, 1], [29.5, 51.1, 7], [30.0, 49.3, 1], [55.6, 74.8, 2], [57.8, 75.7, 2], [59.8, 75.7, 2], [89.4, 41.6, 1], [91.9, 41.7, 1], [422.2, 601.9, 8]], "BEB_cross_section_Å²": {"8 eV": 0.0103, "10 eV": 0.106, "12 eV": 0.746, "15 eV": 2.1, "20 eV": 4.98, "30 eV": 9.18, "50 eV": 12.9, "70 eV": 13.9, "100 eV": 13.8, "200 eV": 11.3, "500 eV": 6.86, "1000 eV": 4.21}, "its_peak": {"eV": 80, "Å²": 14.0}, "BEB_rate_coefficient_for_Maxwellian_electrons_m³_per_s": {"kT = 2 eV": {"value": 4e-16, "with_the_methods'_highest_and_lowest_ionisation_energies": [4e-16, 4.7e-16]}, "kT = 3 eV": {"value": 3e-15, "with_the_methods'_highest_and_lowest_ionisation_energies": [3e-15, 3.2e-15]}, "kT = 5 eV": {"value": 1.8e-14, "with_the_methods'_highest_and_lowest_ionisation_energies": [1.8e-14, 1.9e-14]}, "kT = 10 eV": {"value": 9.4e-14, "with_the_methods'_highest_and_lowest_ionisation_energies": [9.4e-14, 9.6e-14]}}, "on_G₀W₀'s_levels": {"G₀W₀_levels_[binding_eV,kinetic_eV,electrons,make-up]": [[7.9, 125.5, 1, "83% V 3d"], [9.0, 46.4, 4, "90% N 2p"], [9.6, 38.7, 2, "96% N 2p"], [10.2, 48.0, 2, "74% N 2p, 24% V 3d"], [12.5, 57.7, 4, "68% N 2p"], [12.8, 57.6, 2, "62% N 2p, 24% V 3d"], [13.3, 40.7, 2, "75% N 2p"], [15.5, 37.3, 2, "65% N 2p, 34% H 1s"], [15.9, 35.8, 5, "64% N 2p, 32% H 1s"], [16.2, 38.6, 1, "60% N 2p, 27% H 1s"], [25.5, 51.7, 8, "62% N 2s, 30% H 1s"], [47.7, 73.7, 2, "97% V 3p", "DFT's"], [49.3, 74.4, 4, "98% V 3p", "DFT's"], [76.4, 40.9, 2, "96% V 3s", "DFT's"], [391.1, 601.4, 8, "100% N 1s", "DFT's"]], "BEB_cross_section_Å²": {"8 eV": 0.00247, "10 eV": 0.378, "12 eV": 1.44, "15 eV": 3.4, "20 eV": 6.89, "30 eV": 11.6, "50 eV": 15.5, "70 eV": 16.4, "100 eV": 16.2, "200 eV": 13.1, "500 eV": 7.86, "1000 eV": 4.8}, "its_peak": {"eV": 76, "Å²": 16.5}, "BEB_rate_coefficient_for_Maxwellian_electrons_m³_per_s": {"kT = 2 eV": 7e-16, "kT = 3 eV": 4.7e-15, "kT = 5 eV": 2.6e-14, "kT = 10 eV": 1.2e-13}, "agreement": "Its first level, at 7.93 eV, is 2% above ωB97M-V's vertical ionisation energy. Its peak is 18% above that on Hartree–Fock's levels, and its rate at kT = 3 eV is 59% above theirs."}, "in_ωB97M-V": {"dipole_moment_D": 0.01, "mean_polarisability_Å³": 11.8}, "atoms_in_ωB97X-D3(BJ)_Å": "V 0.000 0.000 0.000; N -0.442 -1.567 -0.874; H -0.601 -1.617 -1.872; H -0.884 -2.352 -0.410; N -1.384 1.170 0.361; H -2.040 1.032 1.120; H -1.782 1.786 -0.336; N 0.677 -0.509 1.642; H 1.285 -1.310 1.765; H 0.783 0.131 2.419; N 1.150 0.905 -1.129; H 1.870 0.443 -1.670; H 1.370 1.887 -1.021", "notes_on_the_results": {"doubts": ["ωB97M-V is 0.44 eV from CCSD(T) for the vertical ionisation energy, so the main value is unsure.", "CCSD(T) is unsure, since its triples move it by 0.77 eV for the vertical ionisation energy."]}, "run_times": ["ωB97X-D3(BJ) relaxations of a neutral species, with its vibrations, and its single points in four functionals and with spin–orbit coupling, and its ions at that structure, its Hartree–Fock orbitals and its dipole in small fields, in PySCF (13 atoms): 1,609 s on 4 vCPUs (AMD EPYC).", "ωB97X-D3(BJ) single points of a neutral and its cation, with the neutral's Hartree–Fock orbitals and G0W0 levels, in PySCF (13 atoms): 131 s on 4 vCPUs (AMD EPYC)."]}